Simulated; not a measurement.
{"formula": "KCuHF6", "space_group": "P1", "property": "effective masses", "method": {"name": "r²SCAN without spin–orbit coupling or phonons, as the bare bands' conductivity masses, averaged over each edge's carriers at 300 K", "program": "The DFT code and BoltzTraP2 26.3.1"}, "notes": ["A carrier's mass is the harmonic mean over directions.", "The distance to the next band is the least at one k-point, among the states within 0.1 eV of the edge.", "A density-of-states mass is that of one band with both spins which would hold as many carriers.", "The moments are held in their order, which a real crystal may have lost at 300 K. Another order, even of nearly the same energy, can halve or double a heavy mass.", "Values are capped at 50 mₑ. A heavier mass is only rough, and the interpolation's noise can make it far too light.", "Coordinates of k are in the reciprocal axes of the conventional cell.", "The remaining notes are on the crystal's structure and ground state.", "r²SCAN can choose the wrong magnetic order, or give one to a crystal that really has none."], "caution": "Some of these results are doubtful; see the notes after them.", "structure": {"cell": {"a": 4.909, "b": 4.999, "c": 4.94, "alpha": 91.14, "beta": 98.61, "gamma": 106.46}, "sites": [["K", "1a", 0, 0, 0], ["Cu", "1a", 0.4981, 0.5072, 0.5047], ["H", "1a", 0.5047, 1.0122, 0.4892], ["F", "1a", 0.1683, 0.2911, 0.5759], ["F", "1a", 0.3176, 0.5685, 0.1858], ["F", "1a", 0.4525, 0.8425, 0.6655], ["F", "1a", 0.5477, 0.1608, 0.3368], ["F", "1a", 0.6794, 0.4391, 0.8204], ["F", "1a", 0.8293, 0.7169, 0.4301]], "relaxed_in": "r²SCAN", "starting_structure": "a calculated one from the Alexandria database"}, "values": {"electron_mass_mₑ": 15, "electron_masses_by_direction_mₑ": {"at 20° from [110]": 9.2, "at 16° from [1−11]": 16, "at 15° from [1−1−1]": 40}, "electron_density_of_states_mass_mₑ": 15, "effective_density_of_conduction_states_at_300_K_per_cm3": 1.5e+21, "conduction_bottom_at": "near k = (−0.36, 0.45, 0.33)", "distance_to_the_next_conduction_band_of_its_spin_eV": 0.5, "distance_to_the_conduction_bottom_of_the_other_spin_eV": 0.03, "hole_mass_mₑ": 13, "hole_masses_by_direction_mₑ": {"at 6° from c": 5.9, "at 5° from a": 21, "at 4° from the normal to the ac plane": "over 50"}, "hole_density_of_states_mass_mₑ": 11, "effective_density_of_valence_states_at_300_K_per_cm3": 9.8e+20, "valence_top_at": "zone-boundary point k = (0, 0, 0.5)", "distance_to_the_next_valence_band_of_its_spin_eV": 0.07, "distance_to_the_valence_top_of_the_other_spin_eV": 0.04}, "ground_state": {"method": "r²SCAN", "program": "dft", "energy_above_hull_meV_per_atom": 41, "magnetic_order": "ferromagnetic", "kind_of_order_is_decided_in_this_method": false}, "notes_on_the_results": {"notes": ["Holes, whose edge lies at the zone-boundary point k = (0, 0, 0.5): 5.86 mₑ at 6° from c, 20.7 at 5° from a and 180 at 4° from the normal to the ac plane, with a harmonic mean of 13.4. Their density-of-states mass, that of one band with both spins which would hold as many carriers as all their valleys do, is 11.5 mₑ. At the edge's own wavevector, the next band of its spin lies 0.28 eV lower. Among the states within 0.1 eV of the edge, that vertical distance falls to about 0.07 eV. The other spin's edge lies about 0.04 eV lower.", "The gap of these bands, 1.28 eV, is well under HSE06's, 2.77, but HSE06 can overstate the gaps of such compounds, so either may be the nearer.", "The remaining notes are on the crystal's structure and ground state.", "The magnetic order is undecided, since the lowest states are too close to rank with confidence.", "Without a U, the gap in r²SCAN of a compound with moments on an open d shell can be several times too narrow."], "on_the_method": {"known_error": "We have no test on magnets or on bands as narrow as its electrons' and holes', whose masses depend strongly on the functional, and whose real carriers often hop as small polarons."}}, "run_times": {"this_property": ["r²SCAN single point with band energies, 5 runs (9 atoms, 392 k-points, spin-polarised): from 15 s (bands at 1 k-point) to 43 s (bands at 246 k-points) on 16 vCPUs (Intel Xeon), summing to 2.7 min.", "BoltzTraP2, band interpolation and Boltzmann transport (9 atoms, 10 bands, 499 irreducible k-points): 9 s on 4 vCPUs (Intel Xeon).", "Together these used 44 vCPU-minutes."]}}